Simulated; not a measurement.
{"formula": "WNiRhIr", "space_group": "I-4m2", "property": "optical response and colour of a metal", "method": {"name": "r²SCAN", "program": "dft", "known_error": "In our tests on 21 metals, its reflectance near 633 nm missed the measured one by 4 percentage points in the median, but by 19 to 28 in copper, TiN and AuAl₂, and in an earlier test by 38 in VN."}, "notes": ["The spectrum is that of independent particles, without local fields or spin–orbit coupling. The free electrons' damping isn't calculated, but taken as 0.1 eV. The transitions between bands are smeared by 0.1 eV, and their lifetimes, which would smooth peaks and dips, are left out.", "A reflectance is a flat surface's at normal incidence, and the colour is that of its mirror reflection in daylight. They and ε are means over polarisations. The film is free-standing and has that mean ε, and the sunlight is AM1.5G. The sphere is far smaller than the wavelength, and a value for a range is a mean over photon energy. The dip is the lowest clear local minimum from 390 to 750 nm, and its place is only rough.", "The lowest plasmon is taken as the first energy at which ε₁ rises through zero with an ε₂ under 2, or under 5 if that zero is sharp."], "values": {"unscreened_plasma_energy_of_free_electrons_eV": 4.96, "least_unscreened_plasma_energy_over_polarisations_eV": 4.72, "polarisation_of_plasmon_and_onset": "along c", "lowest_plasmon_eV": null, "interband_onset_eV": null, "reflectance_percent": {"450 nm": 61, "550 nm": 56, "633 nm": 58, "650 nm": 58}, "permittivity_at_633_nm": {"ε1": 8.8, "ε2": 33}, "dip_in_reflectance": {"wavelength_nm": 540, "reflectance_percent": 56}, "interband_ε2": {"0.5 eV": 92, "0.75 eV": 53, "1 eV": 39, "1.25 eV": 34, "1.5 eV": 27, "2 eV": 32, "3 eV": 40, "5 eV": 8.7}, "colour_CIELAB": {"L*": 80, "a*": 2, "b*": -4, "C*": 5}, "sunlight_absorbed_by_an_opaque_piece_percent": 37, "daylight_through_a_10_nm_film_percent": 13, "width_of_hyperbolic_range_eV": 0.0, "absorption_of_a_small_sphere_in_water_um2_per_um3": {"400 to 700 nm": 6.8, "700 to 1350 nm": 4.0}, "mean_interband_ε2_from_800_to_2500_nm": 44}, "structure": {"cell": {"a": 3.84, "c": 7.348}, "sites": [["W", "2a", 0, 0, 0], ["Ni", "2b", 0, 0, 0.5], ["Rh", "2c", 0, 0.5, 0.25], ["Ir", "2d", 0, 0.5, 0.75]], "relaxed_in": "r²SCAN", "starting_structure": "a calculated one from the Alexandria database"}, "ground_state": {"method": "r²SCAN", "program": "dft", "energy_above_hull_meV_per_atom": 41, "magnetic_order": "none"}, "notes_on_the_results": {"notes": ["The free electrons' plasma energy is 4.96 eV (4.7 across c and 5.4 along c). The plasmon is given for light polarised along c, where the crystal conducts best. That polarisation's ε₁ first rises through zero at 1.63 eV, but with an ε₂ of 29 that is too damped to count as a plasmon. That polarisation has no plasmon up to 24 eV.", "Up to 8 eV, the mean ε₂ of the transitions between bands has a local peak of 40 at 2.9 eV. For light polarised along c, the ε₂ of the transitions between bands is already over 1 at 0.3 eV, the lowest energy that is looked at, so no onset is given.", "At 633 nm, depending on the polarisation, it reflects 59% across c and 55% along c, a contrast of 4 points.", "The absorption of a small sphere of it in water has no strong, clear peak between 0.5 and 5 eV, but rises to 49 μm² per μm³ by 5 eV. The sphere's plasmon needs ε₁ near −3.5 and a small ε₂.", "From 1.29 eV to 1.63 eV, ε₁ is negative for one polarisation and positive for another, and that is the widest of several such stretches. But to count as hyperbolic it has to be larger in size than ε₂ in both, and no such range is 0.05 eV wide. Within that stretch it comes nearest at 1.41 eV, where ε is 6.3 + 26i across c and −8.1 + 34i along c."]}, "run_times": {"this_property": ["r²SCAN single point with independent-particle optics (4 atoms, 1,024 k-points, 72 bands, k·p interpolation between the k-points): 43 s on 4 vCPUs (AMD EPYC)."]}}